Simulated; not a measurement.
{"reaction": "B(NEt2)3 → B(NEt2)2 + NEt2", "what": "Loss of NEt2 from tris(diethylamino)borane as a radical, in the gas", "ligands": {"NEt2": "diethylamido"}, "about": "Each species is calculated as one uncharged molecule in vacuum, in its lowest form found, whatever its form in a real solid, liquid or vapour. Molecules are chosen to fill series, and some have never been made.", "series": ["Loss of NEt2 from M(NEt2)3 as a radical, in the gas", "Loss of X from BX3 as a radical, in the gas", "Loss of NEt2 from B(NEt2)Z2 as a radical, in the gas"], "method": {"program": "The DFT code, in Gaussian basis sets, with all electrons and scalar relativity (X2C).", "structures": "Shapes, conformers and spins were searched with the learned potential OrbMol-v2. The lowest few of each spin were then relaxed in PBE0-D3(BJ), which also gave the harmonic vibrations. That used x2c-TZVPPall on C and H, and the energies' basis on other atoms.", "energies": "Single points on those structures, each with a search for lower electronic states, in x2c-TZVPPall (quadruple zeta from K on) with added diffuse functions, and with no counterpoise correction. Open shells are unrestricted, and so is a singlet where that lowers it. Each species has the spin that is lowest in ωB97M-V, which is the main method. ωB97M(2) is a double hybrid.", "CCSD(T)": "On restricted Hartree–Fock orbitals, in x2c-TZVPPall, plus MP2's change on going to x2c-QZVPPall with added diffuse functions. Hf to Hg instead have cc-pwCVTZ-PP and cc-pwCVQZ-PP, with core potentials. The valence is correlated, with any shells just under it, and the rest is frozen. It isn't extrapolated to a complete basis.", "thermal_terms": "An ideal gas at 1 bar, of rigid rotors with PBE0-D3(BJ)'s unscaled harmonic vibrations. The entropy of modes under about 100 cm⁻¹ is damped by Grimme's formula. Only one conformer counts, so entropies and free energies of floppy molecules are rough. All the methods share these terms, and the spin–orbit shift.", "charges_and_bond_orders": "Intrinsic charges and spin populations come from the DFT code's own form of intrinsic atomic orbitals, and bond orders are Wiberg–Mayer indices in similar orbitals.", "spin_orbit_coupling": "Only degenerate radicals' first-order lowering is counted, from their PBE0 orbitals, or for a free atom from the DFT code's built-in PBE atom."}, "check_against_measurements": "This reaction counts as unchecked, as the check had too few cases like it. On 36 measured main-group bond enthalpies (nearly all to H, halogens or alkyls, and none of them to Ga or In), ωB97M-V is off by a mean of 10 kJ/mol (3.1%), and passes the marks that were set beforehand.", "check_of_the_search": "Of 139 random reactions that were searched again, with 2.5 times the effort and other random starts, 0 of 263 species and 2 of 32 saddles came out over 4 kJ/mol lower. The largest fall in a barrier was 41 kJ/mol (13%). The reaction enthalpies moved by a mean of 0.1 kJ/mol (0.04%). That leaves out 1 whose repeat hadn't ended.", "products_less_reactants": {"enthalpy_at_298_K_kJ_per_mol": {"ωB97M-V": 459.0, "PBE0-D3(BJ)": 427.7, "r²SCAN-D4": 409.5, "ωB97M(2)": 455.7, "CCSD(T)": 451.9}, "agreement": "The 5 values agree on its sign. They span 49 kJ/mol, or 11% of ωB97M-V's.", "its_parts_kJ_per_mol": {"ωB97M-V electronic energy": 476.7, "spin–orbit shift": 0.0, "PBE0-D3(BJ) zero-point energy": -20.7, "heating to 298 K": 3.0}, "PBE0-D3(BJ)_entropy_at_298_K_J_per_mol_K": 230, "ωB97M-V_Gibbs_energy_at_1_bar_kJ_per_mol": {"298 K": 390, "500 K": 341, "700 K": 292}, "D3(BJ)_dispersion's_part_of_PBE0's_value_kJ_per_mol": 28.8}, "the_broken_bond_in_PBE0-D3(BJ)": {"ligand": "NEt2", "distances_Å": {"B–N": 1.439}, "bond_order": 1.12, "relaxed_force_constant_N_per_m": 517, "ligand's_intrinsic_charge_e": -0.11, "ligand's_Bader_charge_e": -0.75, "electronic_energy_to_part_the_unrelaxed_fragments_kJ_per_mol": 483, "their_relaxation_afterwards_kJ_per_mol": {"the rest": -22, "the ligand": -16}}, "ceilings_on_the_rate": {"method": "A rough ceiling, as no path was searched: the equilibrium constant, times the rate at which the two products would rejoin if every collision of hard spheres 5 Å across did so, and at most kT/h. A barrier to rejoining, a change of spin or the need to line up makes the real rate lower, perhaps by powers of ten. It's the forward rate alone, in the high-pressure limit, so a small molecule at a reactor's pressure can be far slower, and a surface far faster. The rates aren't checked against measurements, and an error of 10 kJ/mol changes one 8-fold at 300 °C. The methods share their entropies, whose error can be tenfold too, and isn't in the spread.", "200 °C": {"log10_of_the_rate_per_s": {"ωB97M-V": -28.7, "PBE0-D3(BJ)": -25.2, "r²SCAN-D4": -23.2, "ωB97M(2)": -28.3, "CCSD(T)": -27.9}, "spread_across_methods_in_powers_of_ten": 5.5, "in_ωB97M-V": {"set_by": "the products' parting", "ΔH_kJ_per_mol": 459, "log10_of_the_prefactor_of_exp(−ΔH/RT)_per_s": 22.0}}, "300 °C": {"log10_of_the_rate_per_s": {"ωB97M-V": -19.8, "PBE0-D3(BJ)": -16.9, "r²SCAN-D4": -15.3, "ωB97M(2)": -19.5, "CCSD(T)": -19.1}, "spread_across_methods_in_powers_of_ten": 4.5, "in_ωB97M-V": {"set_by": "the products' parting", "ΔH_kJ_per_mol": 458, "log10_of_the_prefactor_of_exp(−ΔH/RT)_per_s": 22.0}}, "400 °C": {"log10_of_the_rate_per_s": {"ωB97M-V": -13.5, "PBE0-D3(BJ)": -11.1, "r²SCAN-D4": -9.7, "ωB97M(2)": -13.3, "CCSD(T)": -13.0}, "spread_across_methods_in_powers_of_ten": 3.8, "in_ωB97M-V": {"set_by": "the products' parting", "ΔH_kJ_per_mol": 457, "log10_of_the_prefactor_of_exp(−ΔH/RT)_per_s": 21.9}}}, "species": [{"species": "B(NEt2)3", "name": "tris(diethylamino)borane", "formula": "C12H30BN3", "spin": "singlet", "starts_relaxed": {"by the learned potential": 60, "by DFT, until clearly higher": 2}, "in_PBE0-D3(BJ)": {"bonds_to_the_centre": [{"ligand": "NEt2", "count": 3, "distances_Å": {"B–N": 1.439}, "bond_order": 1.12, "relaxed_force_constant_N_per_m": 517, "ligand's_intrinsic_charge_e": -0.11}], "angles_degrees": {"N–B–N": [120]}, "centre's_charge_e": {"intrinsic": 0.34, "Bader": 2.24}, "dipole_moment_D": 0.0, "highest_filled_level_eV": -5.81, "orbital_gap_eV": 5.52, "zero_point_energy_kJ_per_mol": 1116.4, "entropy_at_298_K_J_per_mol_K": 601, "strongest_harmonic_infrared_bands_[cm⁻¹,km/mol]": [[1304, 392], [1468, 497], [1477, 242], [2995, 321], [3125, 365]], "atoms_Å": "B 0.000 0.000 0.000; C 0.049 2.443 -2.648; C 0.606 1.105 -2.185; N -0.311 0.349 -1.361; C -1.559 -0.036 -1.983; C -1.384 -0.946 -3.189; H 0.808 2.995 -3.205; H -0.257 3.049 -1.793; H -0.815 2.324 -3.304; H 0.924 0.528 -3.064; H 1.504 1.283 -1.594; H -2.146 0.843 -2.281; H -2.150 -0.559 -1.231; H -0.856 -0.449 -4.006; H -2.358 -1.258 -3.572; H -0.820 -1.841 -2.918; C 2.771 -2.304 -0.012; C 2.270 -0.964 -0.529; N 1.357 -0.298 0.374; C 1.886 0.052 1.674; C 3.052 1.027 1.616; H 3.398 -2.788 -0.764; H 3.370 -2.198 0.894; H 1.932 -2.967 0.213; H 1.741 -1.124 -1.468; H 3.134 -0.328 -0.766; H 1.076 0.505 2.244; H 2.196 -0.841 2.234; H 3.922 0.599 1.114; H 3.362 1.306 2.625; H 2.767 1.936 1.082; C -2.213 -1.969 2.051; C -1.030 -1.013 2.068; N -1.046 -0.052 0.987; C -2.173 0.854 0.954; C -2.274 1.747 2.181; H -2.110 -2.711 2.846; H -2.268 -2.496 1.096; H -3.162 -1.453 2.208; H -0.988 -0.515 3.046; H -0.110 -1.590 1.978; H -2.062 1.482 0.070; H -3.120 0.311 0.829; H -2.457 1.174 3.093; H -1.353 2.316 2.320; H -3.100 2.453 2.068"}}, {"species": "B(NEt2)2", "name": "bis(diethylamido)boron", "formula": "C8H20BN2", "spin": "doublet", "⟨S²⟩_in_ωB97M-V": 0.752, "starts_relaxed": {"by the learned potential": 56, "by DFT, until clearly higher": 2}, "in_PBE0-D3(BJ)": {"bonds_to_the_centre": [{"ligand": "NEt2", "count": 2, "distances_Å": {"B–N": 1.402}, "bond_order": 1.26, "relaxed_force_constant_N_per_m": 599, "ligand's_intrinsic_charge_e": -0.06}], "angles_degrees": {"N–B–N": [134]}, "centre's_charge_e": {"intrinsic": 0.12, "Bader": 1.56}, "centre's_intrinsic_spin_population": 0.94, "dipole_moment_D": 1.43, "highest_filled_level_eV": -4.71, "orbital_gap_eV": 4.23, "zero_point_energy_kJ_per_mol": 743.2, "entropy_at_298_K_J_per_mol_K": 495, "strongest_harmonic_infrared_bands_[cm⁻¹,km/mol]": [[1309, 109], [1569, 474], [3044, 168], [3121, 137], [3130, 142]], "atoms_Å": "B 0.000 0.000 0.000; C -2.453 -0.522 -2.407; C -1.700 0.646 -1.792; N -1.274 0.404 -0.423; C -2.295 0.678 0.578; C -2.430 2.155 0.909; H -1.824 -1.414 -2.444; H -3.341 -0.770 -1.823; H -2.775 -0.285 -3.423; H -0.830 0.892 -2.401; H -2.335 1.538 -1.811; H -3.256 0.282 0.231; H -2.036 0.125 1.481; H -1.493 2.532 1.323; H -2.672 2.748 0.024; H -3.223 2.316 1.643; C 1.942 0.542 -2.831; C 1.321 -0.632 -2.091; N 1.168 -0.400 -0.664; C 2.362 -0.681 0.119; C 2.558 -2.160 0.407; H 2.062 0.312 -3.893; H 2.927 0.786 -2.428; H 1.319 1.433 -2.740; H 0.350 -0.874 -2.522; H 1.940 -1.523 -2.240; H 2.284 -0.134 1.059; H 3.239 -0.281 -0.404; H 2.624 -2.746 -0.512; H 1.719 -2.541 0.991; H 3.478 -2.325 0.972"}}, {"species": "NEt2", "name": "diethylaminyl radical", "formula": "C4H10N", "smiles": "CC[N]CC", "spin": "doublet", "⟨S²⟩_in_ωB97M-V": 0.754}], "run_times": ["search over shapes, conformers and spins, with the learned potential OrbMol-v2, 3 runs (15 to 46 atoms): 29 to 491 s each on 4 vCPUs (AMD EPYC).", "PBE0-D3(BJ) relaxations and vibrations, in the DFT code, 2 runs (31 to 46 atoms): 255 to 507 s each on 16 vCPUs (Intel Xeon).", "single points in four functionals, with PBE0's charges and bond orders, in the DFT code, 2 runs (31 to 46 atoms): 78 to 375 s each on 16 vCPUs (AMD EPYC).", "PBE0-D3(BJ) relaxations and vibrations, in the DFT code (15 atoms): 48 s on 4 vCPUs (AMD EPYC).", "single points in four functionals, with PBE0's charges and bond orders, in the DFT code (15 atoms): 64 s on 4 vCPUs (AMD EPYC).", "CCSD(T) in a triple-zeta basis, and MP2 in a quadruple-zeta one, in the DFT code, 2 runs (31 to 46 atoms): 75 to 168 s each on one H200.", "CCSD(T) in a triple-zeta basis, and MP2 in a quadruple-zeta one, in the DFT code (15 atoms): 129 s on 16 vCPUs (AMD EPYC).", "PBE0-D3(BJ) single points of the two unrelaxed fragments, in the DFT code (31 atoms): 9 s on 16 vCPUs (AMD EPYC)."]}